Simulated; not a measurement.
{"formula": "Li2NbVOs2Ge2", "space_group": "P-4m2", "property": "relaxed structure and formation energy", "method": {"name": "r²SCAN", "program": "dft", "known_error": "On alloys and other crystals with few anions or none in our tests, it missed measured formation enthalpies by 0.05 eV per atom and volumes by 1.5% on average. Its competing phases and elements may have used any of our builds. Put on one zero, their energies agreed within 0.13 meV per atom in nine of ten, but about one magnetic run in fifty ended in another state."}, "notes": ["A learned potential took the relaxation's first steps, and DFT finished it. No distortion of lower symmetry was looked for, except any that an order of spins or orbitals brings, so the crystal may be unstable against one.", "The values with spin–orbit coupling rest on a further run, with no atom moved. All the others leave it out.", "The hull is built from a list of measured and predicted phases of these elements, in the same method. Most of those were relaxed by a learned potential and then loosely by DFT, which in a few left the potential's cell as it was.", "In our tests the cohesive energies of 22 transition metals missed by 0.4 eV per atom on average, and a compound carries its elements' errors in proportion.", "A label such as Ge1 counts that element's sites, in the structure's order.", "Our list of phases has no other structure of this formula, so none was compared.", "In an intermetallic compound, boride, carbide or silicide of a transition metal, the gap in r²SCAN can be too wide as well as too narrow."], "caution": "Some of these results are doubtful; see the notes after them.", "structure": {"cell": {"a": 4.258, "c": 6.046}, "sites": [["Li", "2g", 0, 0.5, 0.2636], ["Nb", "1a", 0, 0, 0], ["V", "1c", 0.5, 0.5, 0.5], ["Os", "2g", 0, 0.5, 0.7427], ["Ge", "1b", 0.5, 0.5, 0], ["Ge", "1d", 0, 0, 0.5]], "relaxed_in": "r²SCAN", "before_relaxation": {"source": "a calculated one from the Open Quantum Materials Database", "space_group": "P-4m2", "cell": {"a": 4.281, "c": 6.075}, "sites": [["Li", "2g", 0, 0.5, 0.2639], ["Nb", "1a", 0, 0, 0], ["V", "1c", 0.5, 0.5, 0.5], ["Os", "2g", 0, 0.5, 0.7422], ["Ge", "1b", 0.5, 0.5, 0], ["Ge", "1d", 0, 0, 0.5]]}}, "values": {"formation_energy_eV_per_atom": -0.389, "energy_above_hull_meV_per_atom": 0, "cohesive_energy_eV_per_atom": 5.17, "band_gap_eV": 0.18, "gap_is_direct": false, "least_direct_gap_eV": 1.12, "density_g_per_cm3": 10.36, "volume_Å3_per_atom": 13.7, "magnetic_order": "none", "formation_energy_with_spin_orbit_eV_per_atom": -0.379, "band_gap_with_spin_orbit_eV": 0.17, "least_direct_gap_with_spin_orbit_eV": 1.08, "dimensions_of_bonding": 3, "is_polar": false, "nearest_neighbours_Å": {"Li–Ge": 2.56, "Li–V": 2.56, "Os–Ge": 2.59, "V–Os": 2.59, "Nb–Os": 2.64}, "neighbours": {"Li": "2 V at 2.56 Å, 4 Ge (2 at 2.56 and 2 at 2.66 Å), 2 Nb at 2.66 Å and 5 Os (1 at 2.90 and 4 at 3.01 Å)", "Nb": "4 Os at 2.64 Å, 4 Li at 2.66 Å and 6 Ge (4 at 3.01 and 2 at 3.02 Å)", "V": "4 Li at 2.56 Å, 4 Os at 2.59 Å and 6 Ge (4 at 3.01 and 2 at 3.02 Å)", "Os": "2 V at 2.59 Å, 4 Ge (2 at 2.59 and 2 at 2.64 Å), 2 Nb at 2.64 Å and 5 Li (1 at 2.90 and 4 at 3.01 Å)", "Ge1": "4 Os at 2.64 Å, 4 Li at 2.66 Å, 4 Nb at 3.01 Å and 2 V at 3.02 Å", "Ge2": "4 Li at 2.56 Å, 4 Os at 2.59 Å, 4 V at 3.01 Å and 2 Nb at 3.02 Å"}, "lowest_mixture_of_other_formulas": [{"formula": "LiVOsGe", "space_group": "F-43m", "share_of_atoms": 0.5, "formation_energy_eV_per_atom": -0.367, "structure_is_from": "Alexandria"}, {"formula": "Nb5Ge3", "space_group": "I4/mcm", "share_of_atoms": 0.2, "formation_energy_eV_per_atom": -0.555, "structure_is_from": "Alexandria"}, {"formula": "Li13Ge5", "space_group": "P-3m1", "share_of_atoms": 0.129, "formation_energy_eV_per_atom": -0.39, "structure_is_by_analogy": true}, {"formula": "Os", "share_of_atoms": 0.125}, {"formula": "Li9Ge4", "space_group": "C2/m", "share_of_atoms": 0.046, "formation_energy_eV_per_atom": -0.388, "structure_is_by_analogy": true}], "energy_above_that_mixture_meV_per_atom": -26}, "notes_on_the_results": {"notes": ["With a gap as narrow as this crystal's, r²SCAN can put the wrong valley lowest, as it does in Ge.", "The formation energy is relative to bcc Li, bcc Nb, bcc V, hcp Os and diamond Ge.", "No moments survive from a start with parallel spins.", "The band gap is indirect, from R to M. The least direct gap lies at a point near k = (0.49, 0, 0.5). Here k is in the reciprocal axes of the conventional cell."]}, "run_times": {"relaxation_and_ground_state": ["The learned potential PET-OMat, first guess at the structure, which DFT may not use (8 atoms): 13 s on 4 vCPUs (Intel Xeon).", "r²SCAN single point, 6 runs (8 atoms): from 6 s (96 k-points, light settings) to 21 s (96 k-points, spin-polarised) on 4 vCPUs (Intel Xeon), summing to 67 s.", "r²SCAN relaxation (8 atoms, 245 k-points, 5 steps): 13 s on 4 vCPUs (Intel Xeon).", "r²SCAN single point with band energies, 3 runs (8 atoms, 192 k-points): from 9 s (bands at 19 k-points) to 19 s (bands at 124 k-points) on 4 vCPUs (Intel Xeon), summing to 40 s.", "r²SCAN+SOC single point with band energies (8 atoms, 96 k-points, bands at 12 k-points): 16 s on 4 vCPUs (Intel Xeon).", "Together these used 9.9 vCPU-minutes."]}}